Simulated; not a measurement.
{"formula": "Ta3NbAu", "space_group": "P-1", "property": "Bader charges", "method": {"name": "r²SCAN, with Bader's analysis of the density", "program": "our DFT code", "known_error": "In our tests on over 100 crystals, our DFT code's and VASP's mean charges of an element differed by 0.01 e in the median, and by about 0.3 e at most, in perchlorates, where our DFT code's match a calculation with all the electrons."}, "notes": ["Sites are numbered by element in the order of the structure's list, and are given only where an element's atoms differ by 0.05 e or more.", "A Bader charge is not an oxidation state: in a salt it's usually smaller, and in an alloy it also counts how the atoms share the space.", "Our own script averages the atoms' charges, and gives any maximum of the density on a bond between two like atoms of a non-metal or metalloid to those atoms.", "Electrons between the atoms, as in an electride, count as an atom's unless the density has a maximum there.", "The values leave out spin–orbit coupling."], "values": {"mean_charges_e": {"Ta": 0.31, "Nb": 0.46, "Au": -1.39}, "charges_of_unlike_sites_e": {"Ta1": 0.46, "Ta2": 0.24, "Ta3": 0.22}, "mean_basin_volumes_Å3": {"Ta": 17.1, "Nb": 16.0, "Au": 21.6}}, "structure": {"cell": {"a": 5.414, "b": 5.59, "c": 7.193, "alpha": 67.27, "beta": 76.81, "gamma": 62.57}, "sites": [["Ta", "2i", 0.0404, 0.2488, 0.4055], ["Ta", "2i", 0.1439, 0.7431, 0.1983], ["Ta", "2i", 0.2426, 0.2555, 0.0134], ["Nb", "2i", 0.3499, 0.754, 0.8004], ["Au", "2i", 0.452, 0.2511, 0.614]], "relaxed_in": "r²SCAN", "starting_structure": "a calculated one from the Alexandria database"}, "ground_state": {"method": "r²SCAN", "program": "our DFT code", "energy_above_hull_meV_per_atom": 88, "magnetic_order": "none"}, "run_times": {"this_property": ["Our DFT code, r²SCAN single point with Bader charges (10 atoms, 567 k-points): 33 s on 16 vCPUs (AMD EPYC)."]}}